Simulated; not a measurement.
{"formula": "Cu9Fe9S16", "space_group": "P-42m", "property": "optical response and colour of a metal", "method": {"name": "r²SCAN", "program": "dft", "known_error": "In our tests on 21 metals, its reflectance near 633 nm missed the measured one by 4 percentage points in the median, but by 19 to 28 in copper, TiN and AuAl₂, and in an earlier test by 38 in VN."}, "notes": ["The spectrum is that of independent particles, without local fields or spin–orbit coupling. The free electrons' damping isn't calculated, but taken as 0.1 eV. The transitions between bands are smeared by 0.1 eV, and their lifetimes, which would smooth peaks and dips, are left out.", "A reflectance is a flat surface's at normal incidence, and the colour is that of its mirror reflection in daylight. They and ε are means over polarisations. The film is free-standing and has that mean ε, and the sunlight is AM1.5G. The sphere is far smaller than the wavelength, and a value for a range is a mean over photon energy.", "The lowest plasmon is taken as the first energy at which ε₁ rises through zero with an ε₂ under 2, or under 5 if that zero is sharp. The strongest peak of energy loss can lie far higher. Over 8 eV ε₁ often grazes zero, so the plasmon can be many eV wide, and another zero could have counted. Its energy hasn't been tested against measurement.", "The remaining notes are on the crystal's structure and ground state.", "In square sheets of Fe in tetrahedra, r²SCAN gives moments that are too large, and often a gap. Real crystals with such sheets are mostly metals, with smaller moments or, as in FeSe and LiFeAs, no magnetic order.", "r²SCAN can give a metal moments that are too large, or that the real one lacks, and can choose the wrong order."], "caution": "Some of these results are doubtful; see the notes after them.", "values": {"unscreened_plasma_energy_of_free_electrons_eV": 0.47, "least_unscreened_plasma_energy_over_polarisations_eV": 0.26, "polarisation_of_plasmon_and_onset": "along c", "lowest_plasmon_eV": 19.26, "interband_onset_eV": null, "reflectance_percent": {"450 nm": 41, "550 nm": 49, "633 nm": 46, "650 nm": 46}, "permittivity_at_633_nm": {"ε1": 7.7, "ε2": 17}, "interband_ε2": {"0.5 eV": 6.4, "0.75 eV": 5.9, "1 eV": 5.5, "1.25 eV": 12, "1.5 eV": 14, "2 eV": 17, "3 eV": 4.6, "5 eV": 3.7}, "colour_CIELAB": {"L*": 75, "a*": -5, "b*": 8, "C*": 9}, "sunlight_absorbed_by_an_opaque_piece_percent": 58, "daylight_through_a_10_nm_film_percent": 30, "width_of_hyperbolic_range_eV": 0.0, "absorption_of_a_small_sphere_in_water_um2_per_um3": {"400 to 700 nm": 25, "700 to 1350 nm": 3.5}, "mean_interband_ε2_from_800_to_2500_nm": 8.5}, "structure": {"cell": {"a": 10.511, "c": 5.37}, "sites": [["Cu", "1a", 0, 0, 0], ["Cu", "4j", 0.2428, 0.5, 0.5], ["Cu", "4n", 0.2516, 0.2516, 0.0109], ["Fe", "1b", 0.5, 0.5, 0.5], ["Fe", "1c", 0, 0, 0.5], ["Fe", "1d", 0.5, 0.5, 0], ["Fe", "2e", 0.5, 0, 0], ["Fe", "4k", 0.2581, 0, 0.5], ["S", "4n", 0.1272, 0.1272, 0.7434], ["S", "4n", 0.3754, 0.3754, 0.7486], ["S", "8o", 0.1232, 0.3752, 0.2436]], "relaxed_in": "r²SCAN", "starting_structure": "a measured one from the Crystallography Open Database"}, "ground_state": {"method": "r²SCAN", "program": "dft", "energy_above_hull_meV_per_atom": 32, "magnetic_order": "ferrimagnetic", "kind_of_order_is_decided_in_this_method": false}, "notes_on_the_results": {"notes": ["The free electrons' plasma energy is 0.47 eV (0.4 across c and 0.5 along c). The plasmon is given for light polarised along c, where the crystal conducts best. That polarisation's ε₁ first rises through zero at 2.96 eV, but with an ε₂ of 5.0 that is too damped to count as a plasmon. With such a loss a zero counts only if its width is under a fifth of its energy, and this one's width is 1.74 eV. The lowest zero that is sharp, or has little loss, is the plasmon at 19.26 eV.", "Up to 8 eV, the mean ε₂ of the transitions between bands has local peaks of 6.6 at 0.6 eV, 17 at 2.0 eV and 6.1 at 6.2 eV. For light polarised along c, the ε₂ of the transitions between bands is already over 1 at 0.3 eV, the lowest energy that is looked at, so no onset is given. A clear window, in which it stays under 1 just above the plasmon, is looked for only where the plasmon lies under 5 eV.", "At 633 nm, depending on the polarisation, it reflects 47% across c and 44% along c, a contrast of 4 points by the unrounded values.", "Between 0.5 and 5 eV, a small sphere of it in water absorbs with its most prominent peak at 2.96 eV, where its cross-section for each volume is 47 μm² per μm³ and ε is −1.1 + 5.1i for the polarisation that absorbs most. The sphere's plasmon needs ε₁ near −3.5 and a small ε₂.", "From 2.96 eV to 3.11 eV, ε₁ is negative for one polarisation and positive for another, and that is the widest of several such stretches. But to count as hyperbolic it has to be larger in size than ε₂ in both, and no such range is 0.05 eV wide. Within that stretch it comes nearest at 3.05 eV, where ε is −0.12 + 4.2i across c and 0.51 + 4.5i along c.", "r²SCAN puts the filled d bands of Cu too high, so any transitions from them begin too low, in a true metal by some tenths of an eV. These are the figures of the magnetic order that is given, and can change much with that order. The plasma energy and colour can be far off if the moments are false. Its magnetic order, with its orbitals, has less symmetry than the structure, and so adds to any difference between polarisations. Domains, or warmth, would average that part out.", "The remaining notes are on the crystal's structure and ground state.", "The magnetic order is undecided, since the lowest states are too close to rank with confidence.", "In its magnetic order, a distortion strains the crystal by up to 0.6% and shifts atoms by up to 0.03 Å, which is averaged out in the structure that is given."]}, "run_times": {"this_property": ["r²SCAN single point with independent-particle optics (34 atoms, 160 k-points, 80-point k-mesh for the optics, 427 bands, k·p interpolation between the k-points, spin-polarised): 8.6 min on 16 vCPUs (AMD EPYC)."]}}